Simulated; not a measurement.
{"formula": "CrSnSe2", "space_group": "P1", "property": "effective masses", "method": {"name": "r²SCAN without spin–orbit coupling or phonons, as the bare bands' conductivity masses, averaged over each edge's carriers at 300 K", "program": "The DFT code and BoltzTraP2 26.3.1", "known_error": "We have no test on magnets, whose masses depend strongly on the functional."}, "notes": ["A carrier's mass is the harmonic mean over directions.", "The distance to the next band is the least at one k-point, among the states within 0.1 eV of the edge.", "Spin–orbit coupling on its heavy atoms can change the masses markedly.", "The moments are held in their order, which a real crystal may have lost at 300 K. Another order, even of nearly the same energy, can halve or double a heavy mass.", "The remaining notes are on the crystal's structure and ground state.", "r²SCAN can choose the wrong magnetic order, or give one to a crystal that really has none."], "caution": "Some of these results are doubtful; see the notes after them.", "structure": {"cell": {"a": 3.673, "b": 6.603, "c": 8.931, "alpha": 76.98, "beta": 78.25, "gamma": 73.91}, "sites": [["Cr", "1a", 0, 0, 0], ["Cr", "1a", 0.1145, 0.6026, 0.1653], ["Sn", "1a", 0.3087, 0.6487, 0.825], ["Sn", "1a", 0.6922, 0.1501, 0.4596], ["Se", "1a", 0.0412, 0.4525, 0.4612], ["Se", "1a", 0.4603, 0.8759, 0.2038], ["Se", "1a", 0.5813, 0.0361, 0.7984], ["Se", "1a", 0.7711, 0.389, 0.0631]], "relaxed_in": "r²SCAN", "starting_structure": "a calculated one from the Alexandria database"}, "values": {"electron_mass_mₑ": 1.4, "electron_masses_by_direction_mₑ": {"at 12° from a": 0.77, "at 15° from b": 1.6, "at 15° from the normal to the ab plane": 4.3}, "electron_density_of_states_mass_mₑ": 2.2, "effective_density_of_conduction_states_at_300_K_per_cm3": 8.2e+19, "distance_to_the_next_conduction_band_of_its_spin_eV": 0.15, "hole_mass_mₑ": 0.93, "hole_masses_by_direction_mₑ": {"at 17° from [10−1]": 0.48, "at 3° from a": 1.1, "at 14° from the normal to the ac plane": 4.2}, "hole_density_of_states_mass_mₑ": 1.3, "effective_density_of_valence_states_at_300_K_per_cm3": 3.7e+19, "distance_to_the_next_valence_band_of_its_spin_eV": 0.2}, "ground_state": {"method": "r²SCAN", "program": "dft", "energy_above_hull_meV_per_atom": 117, "magnetic_order": "antiferromagnetic"}, "notes_on_the_results": {"notes": ["The gap of these bands, 0.68 eV, is well under HSE06's, 1.21, but HSE06 can overstate the gaps of such compounds, so either may be the nearer.", "The magnetic cell is twice as large as the crystal's primitive cell. That folds the bands, so the next band can be the same one, brought from another wavevector.", "The remaining notes are on the crystal's structure and ground state.", "The crystal's relaxation began in space group Cm with 8 atoms in the primitive cell, and didn't keep that symmetry.", "Without a U, the gap in r²SCAN of a compound with moments on an open d shell can be several times too narrow."]}, "run_times": {"this_property": ["r²SCAN single point with band energies, 6 runs (16 atoms, 120 k-points, spin-polarised): from 55 s (bands at 74 k-points) to 7.8 min (bands at 289 k-points) on 16 vCPUs, summing to 17 min.", "BoltzTraP2, band interpolation and Boltzmann transport (16 atoms, 8 bands, 592 irreducible k-points): 9 s on 4 vCPUs (AMD EPYC).", "Together these used 4.6 vCPU-hours."]}}